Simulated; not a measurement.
{"formula": "Tl3CaMn2Cl9", "space_group": "P-3m1", "property": "Bader charges", "method": {"name": "r²SCAN+U+rVV10 (U = 1.7 eV on Mn), with Bader's analysis of the density", "program": "our DFT code", "known_error": "In our tests on over 100 crystals, our DFT code's and VASP's mean charges of an element differed by 0.01 e in the median, and by about 0.3 e at most, in perchlorates, where our DFT code's match a calculation with all the electrons."}, "notes": ["A Bader charge is not an oxidation state: in a salt it's usually smaller, and in an alloy it also counts how the atoms share the space.", "Our own script averages the atoms' charges, and gives any maximum of the density on a bond between two like atoms of a non-metal or metalloid to those atoms.", "The values leave out spin–orbit coupling.", "The remaining notes are on the crystal's structure and ground state.", "In our tests on five chlorides and bromides, the gap in r²SCAN with a U was up to 1.5 eV too narrow.", "With spin–orbit coupling a gap in r²SCAN+U+rVV10 is usually too narrow, so it needn't be nearer the real one than the gap without.", "r²SCAN+U+rVV10 can choose the wrong magnetic order, or give one to a crystal that really has none."], "caution": "The crystal's structure or ground state is in some doubt; see the notes after the results.", "values": {"mean_charges_e": {"Tl": 0.81, "Ca": 1.57, "Mn": 1.47, "Cl": -0.77}, "mean_basin_volumes_Å3": {"Tl": 32.7, "Ca": 12.2, "Mn": 10.7, "Cl": 29.4}}, "structure": {"cell": {"a": 7.179, "c": 8.884}, "sites": [["Tl", "1a", 0, 0, 0], ["Tl", "2d", "1/3", "2/3", 0.3125], ["Ca", "1b", 0, 0, 0.5], ["Mn", "2d", "1/3", "2/3", 0.8383], ["Cl", "3e", 0.5, 0, 0], ["Cl", "6i", 0.1705, 0.8295, 0.6781]], "relaxed_in": "r²SCAN+U+rVV10 (U = 1.7 eV on Mn)", "starting_structure": "a calculated one from the Alexandria database"}, "ground_state": {"method": "r²SCAN+U+rVV10", "program": "our DFT code", "energy_above_hull_meV_per_atom": 31, "magnetic_order": "antiferromagnetic"}, "notes_on_the_results": {"notes": ["The remaining notes are on the crystal's structure and ground state.", "In rougher runs, whose k-points may differ, another magnetic order lies only 0.3 meV per Mn above the one that is given, and has a gap in r²SCAN+U+rVV10 that is about 0.3 eV narrower."]}, "run_times": {"this_property": ["Our DFT code, r²SCAN+U+rVV10 single point with Bader charges (15 atoms, 135 k-points, spin-polarised): 27 s on 16 vCPUs (Intel Xeon)."]}}